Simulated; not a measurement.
{"formula": "BaCu2O2", "space_group": "I4_1/amd", "property": "core-level binding energy in X-ray photoemission", "of": {"line": "Ba 3d5/2"}, "method": {"name": "HSE06 without the valence electrons' spin–orbit coupling, with a core electron taken out of one atom in a supercell of 80 atoms, and the valence electrons relaxed (ΔSCF)", "program": "dft", "known_error": "In our tests without moments, this calculation in HSE06 put 15 measured lines of elements past Ti too low by 0.4 to 2.8 eV, and in our runs it put the 3d lines of Ba and Cs about 5 eV below estimates that add r²SCAN's shift to the metal's measured line, so only differences between one element's crystals should be set against measurements."}, "notes": ["The hole leaves the supercell charged. The DFT code adds 0.34 eV for its periodic images, with the electrons' permittivity of 5.4 to 5.6 that it gives in r²SCAN.", "Counted from the valence band's top, an energy tells as much of that top as of the atom's charge, and a spectrum that is counted from the Fermi level would lie higher.", "The energies are the calculation's own, with no measured line to set their scale. In the supercell, the DFT code's search for a lower state of the electrons was off. Satellites, vibrations and surfaces are left out.", "The remaining notes are on the crystal's structure and ground state.", "r²SCAN puts Cu's and Ag's filled d levels too high, so such a compound's gap is typically 0.8 to 1.5 eV too narrow, and can close."], "values": {"binding_energy_from_the_valence_band_top_eV": 774.75, "counted_from": "the valence band's top"}, "structure": {"origin_choice": 2, "cell": {"a": 5.729, "c": 10.033}, "sites": [["Ba", "4a", 0, 0.75, 0.125], ["Cu", "8d", 0, 0, 0.5], ["O", "8e", 0, 0.25, 0.1372]], "relaxed_in": "r²SCAN", "starting_structure": "a measured one from the Crystallography Open Database"}, "ground_state": {"method": "r²SCAN", "program": "dft", "energy_above_hull_meV_per_atom": 0, "magnetic_order": "none"}, "notes_on_the_results": {"notes": ["The same calculation in plain r²SCAN gives 778.24 eV. Part of that difference is the core's own, and alike in all of the element's crystals."]}, "run_times": {"this_property": ["HSE06 single point (10 atoms, 72 k-points): 21 s on 16 vCPUs (AMD EPYC).", "r²SCAN DFPT permittivity and Born charges with their ground state (10 atoms, 5×5×5 k-mesh, 5×5×5 k-mesh for the density and further k-points of its own for the field's response): 19 s on 16 vCPUs (AMD EPYC).", "pydefect, image-charge correction: 2 s on 4 vCPUs (AMD EPYC).", "HSE06 ΔSCF core-level binding energy from a ground state and a spin-polarised core-hole run (80 atoms, 9 k-points): 51 min on 32 vCPUs (AMD EPYC).", "r²SCAN single point (10 atoms, 72 k-points): 7 s on 4 vCPUs (AMD EPYC).", "r²SCAN ΔSCF core-level binding energy from a ground state and a spin-polarised core-hole run (80 atoms, 9 k-points): 9.6 min on 16 vCPUs (AMD EPYC).", "Together these used 30 vCPU-hours."]}}